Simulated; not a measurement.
{"formula": "Sr4Cu3Au", "space_group": "Pmm2", "property": "orbital make-up of the electronic states", "method": {"name": "r²SCAN, with Löwdin's projections of the states", "program": "our DFT code", "known_error": "In our tests on 61 crystals, our DFT code and VASP agreed within 0.05 eV on a centre and 1 point on a share nine times in ten, but another choice of orbitals often changes a share by 10 to 60% of itself, and typically moves a centre by 0.1 eV, or by 0.3 for an early metal's d and 0.7 for a metal's p."}, "notes": ["Our DFT code projects the states on free atoms' orbitals, made orthogonal by Löwdin's method, and our own script averages over energy, so counts and shares are approximate.", "A shell's centre is the mean energy of the middle 80% of its filled states, over all its element's atoms, and its marks are the means around their 10% and 90% points. Its count includes its share of the bonds, so a formally empty shell has one too.", "Energies are from the Fermi level, and states are counted down to −12 eV. A shell may have gaps between its marks, so its centre is a mean and needn't be a level. Weight in a distant band can pull a mark far out, and the centre too.", "Densities of states are of both spins, and are converged to about 5%, except beside narrow peaks and in dips. Those at the Fermi level are averaged over about 0.1 eV, so beside a steep edge they take in its tail.", "The rest of the states lies in shells that aren't named, such as most elements' outer s, or in no orbital, as between the atoms. Most metals' empty p shells aren't projected on, so their neighbours' counts and shares take in part of that weight.", "The empty d shell of Sr is projected on for the shares, and not for the counts.", "The d shell of Sr is wide enough to take in part of the neighbours' states, so its weight at the Fermi level can be too high.", "These states are calculated without spin–orbit coupling, which would split Au 5d."], "values": {"filled_shells": {"Cu 3d": {"electrons_per_atom": 9.9, "centre_eV": -2.86, "lower_mark_eV": -3.4, "upper_mark_eV": -2.3}, "Au 5d": {"electrons_per_atom": 9.8, "centre_eV": -4.93, "lower_mark_eV": -5.2, "upper_mark_eV": -4.2}}, "states_at_the_fermi_level_per_eV_per_atom": 0.58, "mean_states_per_eV_per_atom_in_ranges_from_the_fermi_level": {"−1.5 to 0 eV": 0.36, "−0.3 to 0 eV": 0.47, "0 to 0.3 eV": 0.58, "0 to 1.5 eV": 0.92}, "shares_at_the_fermi_level_percent": {"Sr 4d": 58, "Cu 3d": 4, "Au 5d": 1, "the rest": 37}, "states_at_the_fermi_level_per_eV_per_atom_of_its_element": {"Sr 4d": 0.67, "Cu 3d": 0.06, "Au 5d": 0.049}}, "structure": {"cell": {"a": 4.456, "b": 4.458, "c": 11.491}, "sites": [["Sr", "1a", 0, 0, 0], ["Sr", "1b", 0, 0.5, 0.4974], ["Sr", "1c", 0.5, 0, 0.7177], ["Sr", "1d", 0.5, 0.5, 0.2186], ["Cu", "1a", 0, 0, 0.3084], ["Cu", "1b", 0, 0.5, 0.7982], ["Cu", "1c", 0.5, 0, 0.4082], ["Au", "1d", 0.5, 0.5, 0.9224]], "relaxed_in": "r²SCAN", "starting_structure": "a calculated one from the Alexandria database"}, "ground_state": {"method": "r²SCAN", "program": "our DFT code", "energy_above_hull_meV_per_atom": 33, "magnetic_order": "none"}, "notes_on_the_results": {"notes": ["Within 1.5 eV of the Fermi level the density of states, per eV and atom and averaged over about 0.1 eV, is highest (1.44) at +1.35 eV. Within 1.5 eV of the Fermi level it is lowest (0.14) at −1.25 eV."]}, "run_times": {"this_property": ["Our DFT code, r²SCAN single point with density of states, 2 runs (8 atoms, 192 k-points, 1,350-point k-mesh for the density of states): 46 to 48 s each on 16 vCPUs (AMD EPYC).", "Of these, the runs added for the analysis of the shells (methods run: r²SCAN) used 12 vCPU-minutes.", "Of these, the runs added for the analysis of the Fermi level (methods run: r²SCAN) used 13 vCPU-minutes.", "A calculation may also rest on runs that weren't added for it."]}}